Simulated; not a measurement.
{"formula": "RbTl2BrF2", "space_group": "P2_1/m", "property": "effective masses", "method": {"name": "r²SCAN+rVV10 without spin–orbit coupling or phonons, as the bare bands' conductivity masses, averaged over each edge's carriers at 300 K", "program": "The DFT code and BoltzTraP2 26.3.1", "known_error": "Without spin–orbit coupling, masses in compounds of Tl, Pb, Bi, Po or At can be far off, and in our tests on two lead chalcogenides were about four times the measured ones or more."}, "notes": ["A carrier's mass is the harmonic mean over directions.", "The distance to the next band is the least at one k-point, among the states within 0.1 eV of the edge.", "Spin–orbit coupling on its heavy atoms can change the masses markedly.", "Coordinates of k are in the reciprocal axes of the conventional cell.", "The remaining notes are on the crystal's structure and ground state.", "Without spin–orbit coupling, the gap in r²SCAN+rVV10 of a halide of Tl or Pb is typically about 10% too narrow.", "With spin–orbit coupling a gap in r²SCAN+rVV10 is usually too narrow, so it needn't be nearer the real one than the gap without."], "values": {"electron_mass_mₑ": 0.79, "electron_masses_by_direction_mₑ": {"along b": 0.51, "at 5° from [10−1]": 0.86, "at 3° from [101]": 1.4}, "electron_density_of_states_mass_mₑ": 1.3, "effective_density_of_conduction_states_at_300_K_per_cm3": 3.9e+19, "conduction_bottom_at": "near k = (0, 0.21, 0.5)", "distance_to_the_next_conduction_band_eV": 0.3, "hole_mass_mₑ": 1.3, "hole_masses_by_direction_mₑ": {"at 16° from the normal to the bc plane": 0.81, "along b": 1.6, "at 16° from c": 2.0}, "hole_density_of_states_mass_mₑ": 1.3, "effective_density_of_valence_states_at_300_K_per_cm3": 3.7e+19, "valence_top_at": "zone-boundary point k = (0.5, 0, −0.5)", "distance_to_the_next_valence_band_eV": 0.26}, "structure": {"cell": {"a": 7.223, "b": 6.221, "c": 7.411, "beta": 105.56}, "sites": [["Rb", "2e", 0.1776, 0.25, 0.4536], ["Tl", "2e", 0.0786, 0.25, 0.9522], ["Tl", "2e", 0.5949, 0.25, 0.162], ["Br", "2e", 0.656, 0.25, 0.7163], ["F", "4f", 0.1409, 0.509, 0.7376]], "relaxed_in": "r²SCAN+rVV10", "starting_structure": "a calculated one from the Alexandria database"}, "ground_state": {"method": "r²SCAN+rVV10", "program": "dft", "energy_above_hull_meV_per_atom": 18, "magnetic_order": "none"}, "run_times": {"this_property": ["r²SCAN+rVV10 single point with band energies, 5 runs (12 atoms, 30 k-points): from 6 s (bands at 55 k-points) to 17 s (bands at 320 k-points) on 16 vCPUs, summing to 65 s.", "BoltzTraP2, band interpolation and Boltzmann transport (12 atoms, 4 bands, 554 irreducible k-points): 5 s on 4 vCPUs (AMD EPYC).", "Together these used 18 vCPU-minutes."]}}